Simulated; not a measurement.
{"formula": "WAl4", "space_group": "Cm", "property": "relaxed structure and ground state", "method": {"name": "r²SCAN", "program": "VASP 6.6.1", "in_general": "The crystal is relaxed with density functional theory in VASP, a plane-wave PAW code, using r²SCAN, a meta-GGA functional, with spin. DFT starts from a learned potential's guess (PET-MAD or PET-OMat) where that lies near the starting structure, and from the starting structure too where the guess goes far. A few collinear magnetic orders are tried wherever a moment survives, and the relaxation keeps the starting symmetry unless such an order lowers it. All this is at 0 K, for perfectly ordered crystals, without zero-point energy, spin–orbit coupling, a Hubbard U or long-range dispersion forces. VASP gives the energies, forces and stresses, and our own optimiser moves the atoms and the cell, with the stress corrected for the finite cutoff."}, "structure": {"cell": {"a": 5.238, "b": 17.673, "c": 5.196, "beta": 99.78}, "sites": [["W", "2a", 0, 0, 0], ["W", "4b", 0.1612, 0.3636, 0.664], ["Al", "2a", 0.4858, 0, 0.8398], ["Al", "2a", 0.8434, 0, 0.479], ["Al", "4b", 0.1753, 0.1182, 0.7767], ["Al", "4b", 0.298, 0.2339, 0.4135], ["Al", "4b", 0.3174, 0.3751, 0.1881], ["Al", "4b", 0.3361, 0.077, 0.3029], ["Al", "4b", 0.4676, 0.2496, 0.9221]], "relaxed_in": "r²SCAN", "starting_structure": "a calculated one from the Materials Project", "before_relaxation": {"space_group": "Cm", "cell": {"a": 5.238, "b": 17.684, "c": 5.199, "beta": 99.7}, "sites": [["W", "2a", 0, 0, 0], ["W", "4b", 0.1607, 0.3634, 0.6632], ["Al", "2a", 0.486, 0, 0.8409], ["Al", "2a", 0.8436, 0, 0.4792], ["Al", "4b", 0.1753, 0.1183, 0.7773], ["Al", "4b", 0.2987, 0.2342, 0.4128], ["Al", "4b", 0.3148, 0.3754, 0.1868], ["Al", "4b", 0.3345, 0.077, 0.3039], ["Al", "4b", 0.4672, 0.2497, 0.9216]]}}, "values": {"volume_Å3_per_atom": 15.8, "density_g_per_cm3": 6.13, "formation_energy_eV_per_atom": -0.154, "cohesive_energy_eV_per_atom": 4.63, "band_gap_eV": 0.0, "magnetic_order": "none"}, "notes_on_the_results": {"notes": ["Relaxed WAl₄: space group Cm, 15 atoms in the primitive cell, 15.80 Å³ per atom, 6.13 g/cm³", "Neighbours: W1 has 10 Al at 2.55 to 2.81 Å and 2 W at 3.31 Å. W2 has 11 Al at 2.54 to 2.82 Å and 1 W at 3.31 Å. Al1 and Al2 have 9 Al at 2.63 to 3.19 Å and 4 W at 2.68 to 2.82 Å. Al3 has 3 W (1 at 2.63, 1 at 2.68 and 1 at 2.73 Å) and 9 Al at 2.63 to 3.31 Å. Al4 has 9 Al at 2.66 to 3.23 Å and 2 W at 2.73 and 2.79 Å. Al5 has 3 W (1 at 2.66, 1 at 2.71 and 1 at 2.74 Å) and 10 Al at 2.67 to 3.31 Å. Al6 has 2 W at 2.54 and 2.55 Å and 10 Al at 2.72 to 3.19 Å [distorted icosahedron]. Al7 has 9 Al at 2.62 to 3.04 Å and 2 W at 2.70 and 2.78 Å.", "Formation energy: −0.154 eV per atom, from bcc W (space group Im-3m) and fcc Al (space group Fm-3m).", "Cohesive energy: 4.63 eV per atom, from free atoms. The elements' own are W 7.98, Al 3.60. These all leave out spin–orbit coupling, which usually lowers a free atom's energy more than a bound one's, and so would probably lower the crystal's cohesive energy by up to about 0.07 eV per atom.", "Magnetism: no moments survive from a start with parallel spins.", "Band gap (r²SCAN): none, so it is a metal. The density of states at the Fermi level, averaged over about 0.1 eV, is 0.33 per eV per atom."]}, "run_times": {"this_calculation": ["VASP, r²SCAN single point (15 atoms, 20 k-points, spin-polarised, light settings): 3.3 min on 4 vCPUs (AMD EPYC).", "VASP, r²SCAN single point (15 atoms, 224 k-points): 2.8 min on 16 vCPUs (Intel Xeon).", "The learned potential PET-OMat, finite-difference Hessian to precondition DFT's relaxation (15 atoms): 15 s on 4 vCPUs (AMD EPYC).", "VASP, r²SCAN relaxation (15 atoms, 108 k-points, 4 steps): 7.1 min on 16 vCPUs (Intel Xeon).", "VASP, r²SCAN single point with band energies (15 atoms, 224 k-points, bands at 172 k-points): 6.7 min on 16 vCPUs (AMD EPYC).", "Together these used 4.7 vCPU-hours."]}}